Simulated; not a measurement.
{"material": "HfS₃ on BiOI", "family": "stacked monolayers of unlike semiconductors", "design": {"first": "BiOI", "second": "HfS3"}, "what": "The band offsets of one monolayer on another. The barrier for an electron is the second sheet's conduction edge less the first's, and for a hole the first's valence edge less the second's. Where a sheet's two faces are of different elements, the one named last faces the other sheet. A polar sheet's free structure may be given either way up. No sheet's stability was tested. Structures are Cartesian, in Å.", "method": "The programs are VASP 6.6.1 (our patched build r9) and our DFT code, both without spin polarisation. Each free sheet is relaxed in r²SCAN+rVV10 in VASP, within its structure type, after a rough relaxation in PBEsol. Its band edges against the vacuum are from HSE06 in VASP, plus a shift by spin–orbit coupling. Its r²SCAN edges, which are given for comparison, are also VASP's, without the coupling. For BiOI, the spin–orbit shift is the difference between HSE06's bands with and without the coupling, in our DFT code. That sheet's bands are then interpolated onto a finer k-mesh, with the help of r²SCAN's bands with the coupling, also from our DFT code. For HfS₃, the spin–orbit shift is from r²SCAN in VASP. A slightly strained common cell gives the spacing, the binding and the dipole that joining makes, which is added to the offsets. The stack is relaxed in r²SCAN+rVV10 in VASP, with no dipole correction. Its binding and dipole are from single points in r²SCAN+rVV10 in our DFT code, with a dipole correction and without spin–orbit coupling. The common cell stands for a twisted or incommensurate stack, on which the spacing and binding depend. The sheets' mixing of states and screening of each other are left out, as are excitons, and an alloy is one ordered cell. The check against measurements used only VASP, with spin–orbit shifts from r²SCAN, so the steps in our DFT code are untested against measurement.", "check_against_measurements": {"summary": "No barrier for electrons was scored against a measurement in this family. Five between dichalcogenides of Mo, W or Pt were missed by 0.07 eV on average (Baranowski 2017, Li 2021, Catanzaro 2023, Zhao 2024, Zhang 2025). The one that was found for another sheet, from MoS₂ into BN, is converted from two measurements for holes that disagree (Xing 2020, Huberich 2026), and the calculation is 1.3 eV under their mean. The barrier for holes failed its check, mostly through doubtful measurements that it missed by up to 2.8 eV, as from WSe₂ into SnS₂ (Zribi 2019). It was 0.4 to 0.5 eV too small into BN from three dichalcogenides (Ulstrup 2019, Sushko 2020, Magorrian 2022), and 0.4 too large from MoSe₂ into PbI₂ (Xiao 2020). From WS₂ into GaS it is 0.97 eV, against 0.58 for stoichiometric GaS and 0.92 for a sulphur-poor film (Lu 2021). The least change below is a guess from those misses. No binding energy was checked.", "properties": {"barrier for electrons": {"bar": "unchecked", "least_change_taken_as_resolved": "0.6 eV"}}, "failed": {"barrier for holes": "an error in a change of 1.12 eV, against a bar of 0.35 and 1.07 for predicting no change, mostly through three doubtful measurements among nine"}}, "caution": "Some of these results are doubtful; see the notes after them.", "first": {"name": "BiOI", "formula": "BiOI", "structure_type": "square, like PbFCl", "edges_against_the_facing_vacuum_eV": {"r2SCAN": {"valence": -6.579, "conduction": -4.633}, "HSE06": {"valence": -6.897, "conduction": -4.55}, "HSE06_with_spin_orbit_shift": {"valence": -6.766, "conduction": -4.828}}, "edges_in_this_cell's_zone": ["0.72 Å⁻¹ from Γ", "Γ"], "gap_eV": 1.938, "least_direct_gap_eV": 2.121, "vacuum_rise_from_far_to_facing_side_eV": 0.0, "before_relaxing": {"symbols": ["I", "Bi", "O", "O", "Bi", "I"], "cell": [[3.876, 0.0, 0.0], [0.0, 3.876, 0.0], [0.0, 0.0, 19.9368]], "positions": [[0.0, 1.938, 7.0], [1.938, 0.0, 8.76], [0.0, 0.0, 9.9684], [1.938, 1.938, 9.9684], [0.0, 1.938, 11.1768], [1.938, 0.0, 12.9368]]}, "relaxed": {"symbols": ["I", "Bi", "O", "O", "Bi", "I"], "cell": [[3.985618, 0.0, 0.0], [0.0, 3.985618, 0.0], [0.0, 0.0, 20.15676]], "positions": [[0.0, 1.992809, 7.0], [1.992809, 0.0, 8.855105], [0.0, 0.0, 10.07838], [1.992809, 1.992809, 10.07838], [0.0, 1.992809, 11.301655], [1.992809, 0.0, 13.15676]]}}, "second": {"name": "HfS3", "formula": "HfS3", "structure_type": "chains of trigonal prisms, like ZrSe₃", "edges_against_the_facing_vacuum_eV": {"r2SCAN": {"valence": -6.212, "conduction": -4.74}, "HSE06": {"valence": -6.55, "conduction": -4.603}, "HSE06_with_spin_orbit_shift": {"valence": -6.542, "conduction": -4.604}}, "edges_in_this_cell's_zone": ["0.25 Å⁻¹ from Γ", "Γ"], "gap_eV": 1.937, "least_direct_gap_eV": 1.941, "vacuum_rise_from_far_to_facing_side_eV": 0.0, "before_relaxing": {"symbols": ["Hf", "Hf", "S", "S", "S", "S", "S", "S"], "cell": [[3.627681, 0.0, 0.0], [0.0, 5.182528, 0.0], [0.0, 0.0, 19.890601]], "positions": [[2.720761, 0.718521, 11.319666], [0.90692, 3.279243, 8.570935], [0.90692, 4.841576, 12.849191], [0.90692, 0.702165, 9.474437], [2.720761, 3.295599, 10.416165], [0.90692, 1.742153, 12.890601], [2.720761, 2.255611, 7.0], [2.720761, 4.338716, 7.041411]]}, "relaxed": {"symbols": ["Hf", "Hf", "S", "S", "S", "S", "S", "S"], "cell": [[3.589597, 0.0, 0.0], [0.0, 5.108571, 0.0], [0.0, 0.0, 19.871308]], "positions": [[2.692198, 0.693097, 11.312253], [0.897399, 3.247617, 8.559054], [0.897399, 4.76112, 12.862485], [0.897399, 0.693672, 9.459936], [2.692198, 3.247043, 10.411372], [0.897399, 1.72512, 12.871308], [2.692198, 2.215595, 7.0], [2.692198, 4.288166, 7.008822]]}}, "alignment": "type II, with electrons in BiOI and holes in HfS₃, 1.72 eV apart", "barriers_from_first_into_second_eV": {"electron": 0.222, "hole": -0.223}, "stack": {"principal_strains": [[0.0035, -0.0221], [0.0236, -0.0034]], "spacing_A": 3.614, "rigid_binding_meV_per_A2": 13.4, "rise_of_second_sheet_by_the_dipole_eV": -0.002, "before_relaxing": {"symbols": ["I", "Bi", "O", "O", "Bi", "I", "I", "Bi", "O", "O", "Bi", "I", "I", "Bi", "O", "O", "Bi", "I", "I", "Bi", "O", "O", "Bi", "I", "I", "Bi", "O", "O", "Bi", "I", "I", "Bi", "O", "O", "Bi", "I", "Hf", "Hf", "S", "S", "S", "S", "S", "S", "Hf", "Hf", "S", "S", "S", "S", "S", "S", "Hf", "Hf", "S", "S", "S", "S", "S", "S", "Hf", "Hf", "S", "S", "S", "S", "S", "S", "Hf", "Hf", "S", "S", "S", "S", "S", "S"], "cell": [[8.86183, 0.0, 0.0], [3.283457, 10.554483, 0.0], [0.0, 0.0, 29.565068]], "positions": [[9.57383, 7.036322, 7.0], [6.893508, 7.915862, 8.855105], [8.644101, 8.795402, 10.07838], [7.823237, 6.156782, 10.07838], [9.57383, 7.036322, 11.301655], [6.893508, 7.915862, 13.15676], [6.072644, 5.277241, 7.0], [3.392322, 6.156782, 8.855105], [5.142915, 7.036322, 10.07838], [4.322051, 4.397701, 10.07838], [6.072644, 5.277241, 11.301655], [3.392322, 6.156782, 13.15676], [7.932102, 1.75908, 7.0], [5.25178, 2.638621, 8.855105], [7.002373, 3.518161, 10.07838], [6.181508, 0.87954, 10.07838], [7.932102, 1.75908, 11.301655], [5.25178, 2.638621, 13.15676], [2.571458, 3.518161, 7.0], [8.752966, 4.397701, 8.855105], [1.641729, 5.277241, 10.07838], [0.820864, 2.638621, 10.07838], [2.571458, 3.518161, 11.301655], [8.752966, 4.397701, 13.15676], [4.430915, 0.0, 7.0], [1.750593, 0.87954, 8.855105], [3.501186, 1.75908, 10.07838], [5.963779, 9.674943, 10.07838], [4.430915, 0.0, 11.301655], [1.750593, 0.87954, 13.15676], [4.213186, 8.795402, 7.0], [10.394695, 9.674943, 8.855105], [0.0, 0.0, 10.07838], [2.462593, 7.915862, 10.07838], [4.213186, 8.795402, 11.301655], [10.394695, 9.674943, 13.15676], [6.784854, 7.513077, 18.252815], [6.685859, 4.346539, 21.006014], [5.771652, 3.095759, 16.702583], [8.228528, 6.457154, 20.105132], [5.242185, 5.402461, 19.153696], [7.605498, 5.604751, 16.69376], [5.865214, 6.254864, 22.565068], [4.613311, 4.542063, 22.556246], [3.699105, 3.291284, 18.252815], [6.883567, 10.679228, 21.006014], [5.96936, 9.428449, 16.702583], [5.142778, 2.235361, 20.105132], [2.156436, 1.180668, 19.153696], [4.519749, 1.382958, 16.69376], [2.779465, 2.033071, 22.565068], [1.527562, 0.32027, 22.556246], [3.896813, 9.623974, 18.252815], [3.797818, 6.457435, 21.006014], [2.883611, 5.206655, 16.702583], [5.340487, 8.56805, 20.105132], [11.215974, 7.513358, 19.153696], [4.717457, 7.715648, 16.69376], [2.977173, 8.365761, 22.565068], [10.587101, 6.65296, 22.556246], [9.672895, 5.402181, 18.252815], [9.573899, 2.235642, 21.006014], [8.659693, 0.984862, 16.702583], [2.254738, 4.346257, 20.105132], [8.130225, 3.291565, 19.153696], [1.631708, 3.493854, 16.69376], [8.753255, 4.143968, 22.565068], [7.501352, 2.431167, 22.556246], [6.587146, 1.180388, 18.252815], [9.771608, 8.568332, 21.006014], [8.857401, 7.317552, 16.702583], [11.314277, 10.678947, 20.105132], [8.327934, 9.624255, 19.153696], [10.691247, 9.826544, 16.69376], [8.950963, 10.476657, 22.565068], [7.69906, 8.763856, 22.556246]]}, "relaxed": {"symbols": ["I", "Bi", "O", "O", "Bi", "I", "I", "Bi", "O", "O", "Bi", "I", "I", "Bi", "O", "O", "Bi", "I", "I", "Bi", "O", "O", "Bi", "I", "I", "Bi", "O", "O", "Bi", "I", "I", "Bi", "O", "O", "Bi", "I", "Hf", "Hf", "S", "S", "S", "S", "S", "S", "Hf", "Hf", "S", "S", "S", "S", "S", "S", "Hf", "Hf", "S", "S", "S", "S", "S", "S", "Hf", "Hf", "S", "S", "S", "S", "S", "S", "Hf", "Hf", "S", "S", "S", "S", "S", "S"], "cell": [[8.86183, 0.0, 0.0], [3.283457, 10.554483, 0.0], [0.0, 0.0, 29.680685]], "positions": [[9.573986, 7.036143, 7.000004], [6.894014, 7.916444, 8.875771], [8.643232, 8.793736, 10.124358], [7.823095, 6.156418, 10.104067], [9.573059, 7.03487, 11.351843], [6.893917, 7.911179, 13.245653], [6.072745, 5.276988, 7.000113], [3.3927, 6.15635, 8.877127], [5.143908, 7.03717, 10.125025], [4.321807, 4.398107, 10.104027], [6.073526, 5.278637, 11.353131], [3.393414, 6.162637, 13.219459], [7.931903, 1.759089, 7.000123], [5.252004, 2.638881, 8.87775], [7.003696, 3.518452, 10.124626], [6.18128, 0.880026, 10.104041], [7.935055, 1.757993, 11.350799], [5.247085, 2.639441, 13.207355], [2.571352, 3.518147, 7.000173], [8.752105, 4.397698, 8.875519], [1.640724, 5.27686, 10.124601], [9.683024, 2.638226, 10.10369], [2.569057, 3.518367, 11.353012], [8.7551, 4.395686, 13.243776], [4.431021, 1.7e-05, 7.0], [1.750963, 0.879146, 8.875398], [3.499929, 1.758247, 10.124435], [5.963433, 9.674256, 10.103751], [4.428247, 0.001002, 11.353051], [1.755159, 0.878208, 13.248395], [4.212816, 8.795313, 7.000108], [10.39389, 9.674626, 8.877788], [0.00071, 0.001476, 10.124652], [2.462983, 7.916042, 10.103801], [4.214624, 8.794899, 11.352837], [10.390825, 9.676801, 13.210204], [6.788313, 7.516277, 18.394468], [6.684216, 4.346353, 21.117924], [5.760313, 3.081617, 16.869859], [8.22956, 6.459182, 20.246363], [5.240566, 5.405024, 19.270342], [7.611082, 5.623137, 16.836657], [5.852338, 6.238241, 22.676915], [4.628743, 4.562288, 22.676507], [3.695511, 3.285796, 18.404724], [3.600121, 0.123014, 21.121245], [5.959609, 9.414855, 16.845039], [5.140195, 2.235114, 20.256501], [2.155768, 1.180949, 19.270963], [4.538426, 1.405347, 16.828144], [2.766962, 2.014576, 22.679997], [1.544586, 0.337767, 22.678006], [3.90231, 9.628695, 18.401455], [3.795213, 6.455926, 21.119986], [2.87317, 5.183699, 16.862603], [5.341862, 8.565745, 20.247563], [2.355039, 7.512914, 19.269831], [4.73628, 7.739381, 16.826979], [2.964815, 8.348462, 22.678075], [10.599402, 6.675216, 22.680685], [9.670228, 5.398912, 18.397178], [0.711796, 2.23469, 21.122801], [8.631527, 0.961545, 16.827889], [2.251419, 4.347257, 20.251194], [8.132024, 3.290968, 19.272145], [1.64632, 3.509623, 16.827612], [8.736881, 4.128496, 22.678532], [7.516154, 2.451023, 22.675368], [6.586738, 1.182476, 18.408554], [9.771084, 8.56687, 21.119898], [8.846879, 7.289065, 16.825468], [8.03489, 0.126121, 20.252943], [8.328186, 9.624811, 19.270993], [10.699478, 9.835511, 16.880282], [8.939291, 10.458618, 22.679258], [7.712864, 8.784684, 22.680099]]}}, "notes_on_the_results": {"warnings": ["One barrier is too near zero for this method to settle the type of alignment."]}, "run_times": ["HSE06 bands of a free sheet in our DFT code, on 12×12 k-points (6 atoms): 47 s on 16 vCPUs (AMD EPYC).", "HSE06 bands of a free sheet with spin–orbit coupling in our DFT code, on 12×12 k-points (6 atoms): 1,069 s on 16 vCPUs (AMD EPYC).", "r²SCAN bands of a free sheet with spin–orbit coupling in our DFT code, on 24×24 k-points (6 atoms): 34 s on 16 vCPUs (AMD EPYC).", "single point in r²SCAN+rVV10, in our DFT code (76 atoms): 42 s on 16 vCPUs (AMD EPYC).", "single point in r²SCAN+rVV10, in our DFT code, 2 runs (36 to 40 atoms): 35 to 38 s each on 8 vCPUs (AMD EPYC)."]}